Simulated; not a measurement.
{"formula": "GaS", "space_group": "P6_3/mmc", "property": "the formation energy and the cohesive energy", "method": {"name": "the RPA on formation and cohesion, starting from the crystal as relaxed in r²SCAN+rVV10", "program": "VASP 6.6.1", "as_run": ["VASP calculated the energy by the RPA, with exact exchange, on r²SCAN's orbitals, for the structure that r²SCAN+rVV10 relaxed, and moved no atom."], "by_quantity": ["formation energy, cohesive energy: RPA"], "in_general": "Exact exchange plus correlation in the random-phase approximation (RPA), on r²SCAN's orbitals, for the relaxed crystal, its elements and most free atoms, without vibrations. It takes metals and magnets. In our tests it missed 41 measured formation enthalpies by 0.05 eV per atom on average, and r²SCAN by 0.07. Twelve light insulators' cohesive energies were 0.1 to 0.4 eV per atom below the measurements in Goldzak et al. (2022). VASP gives the exchange and correlation energies. In a second check, our DFT code repeats them for the crystal and most elements, but no free atom. Our own scripts combine and extrapolate runs with several cutoffs, k-meshes, boxes and frozen cores.", "caveats": ["The error is judged from the changes with the k-mesh and from tests against a second program. The cohesive energy's error also has an allowance for the free atoms, which is largest, and partly a guess, for an open d shell. Both errors leave out the RPA's own error.", "The RPA's orbitals, r²SCAN's and not PBEsol's, were chosen here partly because they matched measured energies and volumes slightly better, in tests that may have included this crystal."]}, "notes": ["VASP calculated the energy by the RPA, with exact exchange, on r²SCAN's orbitals, for the structure that r²SCAN+rVV10 relaxed, and moved no atom.", "The error is judged from the changes with the k-mesh and from tests against a second program. The cohesive energy's error also has an allowance for the free atoms, which is largest, and partly a guess, for an open d shell. Both errors leave out the RPA's own error. Between two forms of one formula the elements cancel, which usually leaves an error of 0.01 to 0.025 eV per atom. The calculations went as far as 32 k-points for GaS."], "structure": {"cell": {"a": 3.579, "c": 15.565}, "sites": [["Ga", "4f", "1/3", "2/3", 0.1717], ["S", "4f", "1/3", "2/3", 0.6029]], "relaxed_in": "r²SCAN+rVV10", "starting_structure": "a measured one from the Crystallography Open Database"}, "values": {"formation_energy_by_the_RPA_in_eV_per_atom": -0.81, "cohesive_energy_by_the_RPA_in_eV_per_atom": 3.54}, "notes_on_the_results": {"notes": ["Formation energy by the RPA: −0.81 ± 0.03 eV per atom, from α-Ga (space group Cmce) and orthorhombic S₈ (space group Fddd), whose energies were found beforehand. That form of S is over our size limit for this set-up of the RPA, so its energy is taken as that of rhombohedral S₆ (space group R-3), less the 40 meV per atom by which r²SCAN+rVV10 puts that above it. Solid Ga and S are as r²SCAN+rVV10 relaxed them.", "r²SCAN+rVV10 itself gives a formation energy of −0.774 eV per atom.", "Cohesive energy by the RPA: 3.54 ± 0.06 eV per atom, from free atoms, without zero-point motion. For comparison, it gives 2.72 for α-Ga and 2.73 for orthorhombic S₈, in eV per atom.", "r²SCAN+rVV10 itself gives a cohesive energy of 3.83 eV per atom."], "on_the_method": {"uncertainty_of_the_calculation": {"formation energy": "0.03 eV per atom", "cohesive energy": "0.06 eV per atom"}}}, "run_times": {"this_calculation": ["Choice of k-meshes: 2 s on 4 vCPUs (AMD EPYC).", "VASP, r²SCAN ground state, 4 runs (8 atoms): from 13 s (9 k-points) to 89 s (864 k-points) on 16 vCPUs, summing to 2.5 min.", "VASP, RPA@r²SCAN total energy with its ground state (8 atoms, 9 k-points, 540 eV cutoff, all bands, 360 eV response cutoff): 56 min on 32 vCPUs (Intel Xeon).", "VASP, EXX@r²SCAN energy with its ground state, 2 runs (8 atoms, 9 k-points): 36 to 54 s each on 16 vCPUs.", "VASP, RPA@r²SCAN total energy at reduced cutoffs with its ground state, 2 runs (8 atoms, 400 eV cutoff, bands to 220 eV, 150 eV response cutoff): 2.7 min (9 k-points) and 4.0 min (16 k-points) on 16 vCPUs (AMD EPYC).", "VASP, RPA@r²SCAN total energy at reduced cutoffs with its ground state (8 atoms, 32 k-points, 400 eV cutoff, bands to 220 eV, 150 eV response cutoff): 11 min on 32 vCPUs (Intel Xeon).", "Together these used 38 vCPU-hours."]}}